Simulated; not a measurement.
{"formula": "NiCr3(PO4)6", "space_group": "P1", "property": "band gap", "method": {"name": "HSE06, without phonons or spin–orbit coupling", "program": "dft", "known_error": "In our tests on 44 magnetic insulators of 3d metals, HSE06 missed the measured gap, mostly an edge of absorption, by 0.7 eV on average, and was usually too wide."}, "notes": ["The least direct gap is taken within one spin.", "HSE06's band edges were sought on its k-mesh, at points where the ground state's bands lie at or near their edges, and where its own levels pointed to a narrower gap. So a place that symmetry doesn't fix is usually taken from those bands, and is only rough.", "HSE06 can hold up moments and open a false gap in a compound that is really a metal, as many with one d electron or a mixed valence are.", "Coordinates of k are in the reciprocal axes of the conventional cell.", "The remaining notes are on the crystal's structure and ground state.", "r²SCAN+U can choose the wrong magnetic order, or give one to a crystal that really has none.", "With a U, an order of the d orbitals can distort a crystal far more than it really does."], "caution": "The crystal's structure or ground state is in some doubt; see the notes after the results.", "structure": {"cell": {"a": 8.146, "b": 8.156, "c": 8.529, "alpha": 61.63, "beta": 61.58, "gamma": 60.09}, "sites": [["Ni", "1a", 0, 0, 0], ["Cr", "1a", 0.2194, 0.2121, 0.3529], ["Cr", "1a", 0.4905, 0.494, 0.5196], ["Cr", "1a", 0.7118, 0.7061, 0.874], ["P", "1a", 0.1051, 0.8209, 0.6929], ["P", "1a", 0.3216, 0.6056, 0.1839], ["P", "1a", 0.382, 0.1021, 0.6925], ["P", "1a", 0.6077, 0.8856, 0.1866], ["P", "1a", 0.8233, 0.3785, 0.6916], ["P", "1a", 0.8872, 0.3214, 0.1851], ["O", "1a", 0.0927, 0.2423, 0.2111], ["O", "1a", 0.1348, 0.8279, 0.8531], ["O", "1a", 0.1643, 0.9751, 0.5067], ["O", "1a", 0.1754, 0.8172, 0.1534], ["O", "1a", 0.1801, 0.1401, 0.8464], ["O", "1a", 0.2471, 0.4574, 0.2015], ["O", "1a", 0.2515, 0.6138, 0.6732], ["O", "1a", 0.3521, 0.1598, 0.5041], ["O", "1a", 0.3548, 0.5401, 0.3715], ["O", "1a", 0.4597, 0.0951, 0.1979], ["O", "1a", 0.4625, 0.2477, 0.6721], ["O", "1a", 0.5273, 0.5762, 0.032], ["O", "1a", 0.5326, 0.8922, 0.7279], ["O", "1a", 0.5398, 0.733, 0.3732], ["O", "1a", 0.5844, 0.8659, 0.0282], ["O", "1a", 0.6173, 0.4576, 0.6722], ["O", "1a", 0.7296, 0.3592, 0.369], ["O", "1a", 0.8166, 0.856, 0.1611], ["O", "1a", 0.8269, 0.1823, 0.853], ["O", "1a", 0.8398, 0.532, 0.7331], ["O", "1a", 0.8593, 0.1666, 0.1596], ["O", "1a", 0.8813, 0.5173, 0.0259], ["O", "1a", 0.8951, 0.8394, 0.7269], ["O", "1a", 0.9823, 0.3536, 0.5059]], "relaxed_in": "r²SCAN+U (U = 2.4 eV on Ni and 1 eV on Cr)", "starting_structure": "a calculated one from the Alexandria database"}, "values": {"band_gap_eV": 0.64, "gap_type": "indirect", "valence_top_at": "zone-boundary point k = (0.5, 0.5, 0.5)", "conduction_bottom_at": "zone-boundary point k = (0.5, 0, 0.5)", "least_direct_gap_eV": 0.72, "least_direct_gap_at": "near k = (0.01, 0.32, 0.3)", "sizes_of_the_largest_moments_within_atomic_spheres_μB": {"Cr": 1.69, "Ni": 0.63, "O": 0.12}}, "ground_state": {"method": "r²SCAN+U", "program": "dft", "energy_above_hull_meV_per_atom": 123, "band_gap_eV": 0.0, "magnetic_order": "ferromagnetic"}, "notes_on_the_results": {"notes": ["Both edges belong to the majority spin.", "The structure was relaxed as a metal's, since r²SCAN+U leaves it no gap.", "The remaining notes are on the crystal's structure and ground state.", "The crystal's relaxation began in space group R3 with 34 atoms in the primitive cell, and didn't keep that symmetry.", "The crystal comes out as a metal with its U, which suits insulators: a U favours moments, and an order of charges or orbitals that would open a gap can be missed."]}, "run_times": {"this_property": ["HSE06 single point with band energies, 5 runs (34 atoms, 48 k-points, spin-polarised): from 3.2 min (bands at 14 k-points) to 3.8 min (bands at 12 k-points) on 32 vCPUs (AMD EPYC), summing to 18 min.", "PBEsol+U single point, 8 runs (34 atoms, 8 k-points, spin-polarised): 21 to 25 s each on 4 vCPUs (AMD EPYC), summing to 3.2 min.", "PBEsol+U search for the lowest filling of the orbitals (34 atoms, 8 k-points, spin-polarised, light settings): 4.3 min on 4 vCPUs (AMD EPYC).", "Together these used 10 vCPU-hours."]}}